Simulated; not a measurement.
{"formula": "RbMnMo2O8", "space_group": "C2/m", "property": "magnetic ground state among collinear orders", "method": {"name": "r²SCAN+U (U = 1.7 eV on Mn and 2.7 eV on Mo)", "program": "dft", "known_error": "On oxides and halides with a U in our tests, it told rightly whether a magnet has a net moment or is an antiferromagnet in 158 of 184, missed measured ordered moments by 0.3 μB on average, and gave an order to 10 of 11 that really have none. Its competing phases and elements may have used any of our builds. Put on one zero, their energies agreed within 0.13 meV per atom in nine of ten, but about one magnetic run in fifty ended in another state."}, "notes": ["The moments are spins alone, and a site's is that within a sphere whose radius is about 0.4 of its atom's shortest bond.", "In our tests on oxides, the gap in r²SCAN with a U missed measured ones by 0.5 eV on average, and was about as often too wide as too narrow.", "With a U, an order of the d orbitals can distort a crystal far more than it really does."], "caution": "Some of these results are doubtful; see the notes after them.", "values": {"magnetic_order": "antiferromagnetic", "kind_of_order_is_decided_in_this_method": true, "net_moment_μB_per_formula_unit": 0.0, "site_moments_μB": {"Mn": [3.3, -3.3]}, "list_of_orders": [{"order": "the ground state's order (spins opposed in all of the Mn–Mn pairs at 5.63 Å, half at 5.76 Å and all at 7.47 Å)", "energy_meV_per_magnetic_atom": -5.2}, {"order": "spins opposed in all of the Mn–Mn pairs at 5.63 Å, half at 5.76 Å and none at 7.47 Å", "energy_meV_per_magnetic_atom": -5.1}, {"order": "spins opposed in none of the Mn–Mn pairs at 5.63 Å, all at 5.76 Å and none at 7.47 Å", "energy_meV_per_magnetic_atom": -3.4}, {"order": "spins opposed in none of the Mn–Mn pairs at 5.63 Å, all at 5.76 Å and all at 7.47 Å", "energy_meV_per_magnetic_atom": -3.4}, {"order": "parallel spins", "energy_meV_per_magnetic_atom": 0}]}, "structure": {"cell": {"a": 10.051, "b": 5.633, "c": 7.466, "beta": 93.1}, "sites": [["Rb", "2a", 0, 0, 0], ["Mn", "2c", 0, 0, 0.5], ["Mo", "4i", 0.3401, 0, 0.2679], ["O", "4i", 0.1787, 0, 0.3441], ["O", "4i", 0.33, 0, 0.0369], ["O", "8j", 0.0709, 0.2372, 0.6603]], "relaxed_in": "r²SCAN+U (U = 1.7 eV on Mn and 2.7 eV on Mo)", "starting_structure": "a calculated one from the Alexandria database"}, "ground_state": {"method": "r²SCAN+U", "program": "dft", "energy_above_hull_meV_per_atom": 8}, "notes_on_the_results": {"notes": ["By their coarse meshes of k-points, the list's energies can be several meV off.", "The crystal's relaxation began in space group P-3m1 with 12 atoms in the primitive cell, and didn't keep that symmetry.", "Spins are opposed in all of the Mn–Mn pairs at 5.63 Å and in half at 5.76 Å. The spins form alternating (1 1 −1) layers, 4.2 Å apart.", "This is the lowest state found from six collinear starts. The list's distances and energies, per Mn, are from rougher runs with fewer k-points, on the structure relaxed from parallel spins. With the full k-points, and relaxed only where that promised a gain, this state lies 5.1 meV per Mn below parallel spins. Relaxing this order promised next to no gain, so its structure is the one to which the parallel start relaxed. The list leaves out further states, from 0.0 up.", "The electrons with a U may settle in several states, and this is the lowest that a search found in this cell. The orbitals with a U have less symmetry than the starting structure, and the atoms were free to follow. A run that starts from free atoms' orbitals, with high parallel spins, ends instead in a metal. That lies 15 meV per atom above the lowest state that a search of the orbitals finds, with both on a starting guess that a learned potential had relaxed and DFT hadn't."]}}